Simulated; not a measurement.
{"formula": "SiC", "space_group": "F-43m", "property": "point defect", "of": {"defect": "interstitial H"}, "method": {"name": "r²SCAN supercell at one k-point, searched from several starting structures in PBEsol, corrected for its size, and set against HSE06's band edges, with the energies of the states that are stable or nearly so from a larger supercell of 144 atoms", "program": "VASP 6.6.1, with our DFT code for the band edges and the permittivity, and pydefect 0.10.1 for the correction", "known_error": "Hydrogen's levels were 0.07 eV from measured ones on average in eight semiconductors; formation energies were 0.5 eV off for Schottky and Frenkel pairs, nearly all in halides, and a like calculation of neutral oxygen vacancies was 0.8 eV off; those tests had no larger supercell."}, "notes": ["Charges from +1 to −1 were calculated, in a supercell of 72 atoms whose images lie 9.7 Å apart. There, at one mean-value k-point, away from Γ, VASP relaxed eleven defect structures with PBEsol, and then, with r²SCAN, the best at each charge that the defect held. A relaxation stops, often at its first step in the second functional, once it is predicted to gain under 4 meV more in the first or 8 meV in the second, and that gain is counted. One that runs out of steps may have up to 50 meV left. The size correction (after Kumagai and Oba) uses a static permittivity of 9.8.", "H₂ is taken as no richer than at 1000 K and 1 bar, and all else is at 0 K.", "Only the nearest neighbours are listed, so longer bonds may be left out.", "The remaining notes are on the crystal's structure and ground state.", "The gap in r²SCAN is typically 20 to 30% too narrow, by our tests."], "caution": "The crystal's structure or ground state is in some doubt; see the notes after the results.", "structure": {"cell": {"a": 4.356}, "sites": [["Si", "4a", 0, 0, 0], ["C", "4c", 0.25, 0.25, 0.25]], "relaxed_in": "r²SCAN", "starting_structure": "a measured one from the Crystallography Open Database"}, "values": {"host_band_gap_eV": 2.23, "stable_charges": [1, -1], "transition_levels": [{"charges": "+1/-1", "above_valence_band_eV": 1.8, "below_conduction_band_eV": 0.43}], "formation_energy_with_fermi_level_at_valence_band_top_eV": {"+1": 1.29, "-1": 4.9}, "formation_energy_with_fermi_level_in_mid_gap_eV": 2.4, "growth_for_these_energies": {"favours_the_defect": "most", "chemical_potentials_from_elements_at_0_K_eV": {"H": -0.71}, "in_equilibrium_with": ["H₂ gas at 1000 K and 1 bar"]}}, "ground_state": {"method": "r²SCAN", "program": "our DFT code", "energy_above_hull_meV_per_atom": 0, "magnetic_order": "none"}, "notes_on_the_results": {"notes": ["Aligned by the mean electrostatic potential, HSE06's valence-band top lies 0.50 eV below r²SCAN's, and its conduction-band bottom 0.01 eV above r²SCAN's, whose gap is 1.72 eV with the supercell's settings. Unless it is said below, a deep level stays put while those edges move, so its depth changes by that edge's shift.", "With r²SCAN, VASP also relaxed the states that are stable or nearly so in a larger supercell, of 144 atoms whose images lie 12.7 Å apart, and corrected them likewise. That changed their energies by −0.01 eV at +1, +0.01 eV at 0 and +0.04 eV at −1. The results include those changes, while the structures and any other state's energy are the first cell's. Counting from the valence-band top, the first cell alone gave (+1/−1) at 1.78 eV.", "The level (+1/−1) takes more than one electron at once (negative U), and there the charge 0 lies 0.38 eV higher by a hydrogen-like estimate.", "At a charge of +1, it has 1 C at 1.11 Å. At a charge of −1, it has 4 Si at 1.81 Å.", "The remaining notes are on the crystal's structure and ground state.", "One structure of this formula that might lie lower, SiC (space group R3m, with 98 atoms in its primitive cell), went uncalculated, so the energy above the hull may be too low."]}, "run_times": {"this_property": ["Our DFT code, r²SCAN single point (2 atoms, 432 k-points): 3 s on 4 vCPUs (AMD EPYC).", "Our DFT code, HSE06 single point with band energies (2 atoms, 432 k-points, bands at 1 k-point): 4 s on 16 vCPUs (AMD EPYC).", "Our DFT code, r²SCAN single point with band energies (2 atoms, 10×10×10 k-mesh, bands at 4 k-points): 3 s on 4 vCPUs (AMD EPYC).", "Our DFT code, r²SCAN DFPT Γ-point phonons, permittivity and Born charges with their ground state (2 atoms, 432 k-points, 432-point k-mesh for the density and further k-points of its own for the field's response): 5 s on 4 vCPUs (AMD EPYC).", "pydefect, finite-size charge corrections, 13 runs: 2 s each on 4 vCPUs, summing to 26 s.", "Its runs, timed or not, include those on the perfect crystal, and any on an element, but not those behind its hull of competing phases."]}}